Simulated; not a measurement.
{"formula": "Bi25GaO39", "space_group": "P1", "property": "band gap under pressure", "method": {"name": "r²SCAN, from cells of slightly less and more volume with the shape and atoms relaxed, at 0 K", "program": "dft", "known_error": "In our tests of r²SCAN on nine mostly stiff crystals without moments, the gap's dE/d ln V was on average 1.0 eV from the measured one and its dE/dP 7 meV per GPa, though a soft crystal's error per GPa can be many times that."}, "notes": ["The slopes leave out spin–orbit coupling, which can change them.", "The remaining notes are on the crystal's structure and ground state.", "With spin–orbit coupling a gap in r²SCAN is usually too narrow, so it needn't be nearer the real one than the gap without."], "caution": "The crystal's structure or ground state is in some doubt; see the notes after the results.", "values": {"gap_slope_with_pressure_meV_per_GPa": -41.4, "gap_slope_with_log_volume_eV": 2.0, "least_direct_gap_slope_with_log_volume_eV": null, "hydrostatic_bulk_modulus_GPa": 48.2}, "structure": {"cell": {"a": 8.879, "b": 8.917, "c": 14.404, "alpha": 90.49, "beta": 90.35, "gamma": 109.78}, "sites": [["Bi", "1a", 0, 0, 0], ["Bi", "1a", -0.0093, 0.3274, 0.5182], ["Bi", "1a", 0.0312, 0.6745, 0.6737], ["Bi", "1a", 0.094, 0.6238, 0.9245], ["Bi", "1a", 0.1637, 0.8296, 0.1884], ["Bi", "1a", 0.2048, 0.1954, 0.3286], ["Bi", "1a", 0.2458, 0.0747, 0.5759], ["Bi", "1a", 0.2575, 0.734, 0.435], ["Bi", "1a", 0.2844, 0.4213, 0.7579], ["Bi", "1a", 0.3459, 0.0473, 0.8391], ["Bi", "1a", 0.3502, 0.3806, 0.0089], ["Bi", "1a", 0.4443, 0.594, 0.237], ["Bi", "1a", 0.4908, 0.8289, 0.6709], ["Bi", "1a", 0.4948, 0.4823, 0.5016], ["Bi", "1a", 0.5032, 0.8379, 0.0175], ["Bi", "1a", 0.5411, 0.1866, 0.167], ["Bi", "1a", 0.593, 0.1214, 0.4161], ["Bi", "1a", 0.6543, 0.3284, 0.6891], ["Bi", "1a", 0.7102, 0.6765, 0.8521], ["Bi", "1a", 0.7547, 0.257, 0.9379], ["Bi", "1a", 0.7982, 0.9295, 0.247], ["Bi", "1a", 0.8206, 0.867, 0.5095], ["Bi", "1a", 0.8438, 0.5477, 0.3373], ["Bi", "1a", 0.9154, 0.0828, 0.7451], ["Bi", "1a", 0.9961, 0.3606, 0.1574], ["Ga", "1a", 0.7668, 0.6047, 0.0902], ["O", "1a", 0.0086, 0.1058, 0.2107], ["O", "1a", 0.0166, 0.6088, 0.4567], ["O", "1a", 0.09, 0.3192, 0.0326], ["O", "1a", 0.1558, 1.0021, 0.7067], ["O", "1a", 0.1846, 0.6669, 0.7815], ["O", "1a", 0.1971, 0.1494, 0.9042], ["O", "1a", 0.211, 0.6635, 0.2725], ["O", "1a", 0.2583, 0.7239, 0.5929], ["O", "1a", 0.2652, 0.8326, 0.9738], ["O", "1a", 0.274, 0.3154, 0.5927], ["O", "1a", 0.2945, 0.357, 0.2209], ["O", "1a", 0.3094, 0.035, 0.2794], ["O", "1a", 0.3195, 0.5284, 0.4202], ["O", "1a", 0.3334, 0.5278, 0.9015], ["O", "1a", 0.3853, 0.6059, 0.0924], ["O", "1a", 0.4484, 0.2858, 0.4044], ["O", "1a", 0.4572, 0.2952, 0.7886], ["O", "1a", 0.4773, 0.9274, 0.148], ["O", "1a", 0.4813, 0.0995, 0.604], ["O", "1a", 0.4893, 0.5909, 0.7082], ["O", "1a", 0.52, 0.1123, 0.9623], ["O", "1a", 0.5749, 0.8025, 0.537], ["O", "1a", 0.652, 0.5077, 0.1947], ["O", "1a", 0.6656, 0.5053, 0.9823], ["O", "1a", 0.6897, 0.6434, 0.404], ["O", "1a", 0.688, 0.1842, 0.2799], ["O", "1a", 0.7022, 0.1613, 0.7723], ["O", "1a", 0.7578, 0.3299, 0.4711], ["O", "1a", 0.7689, 0.2241, 0.0926], ["O", "1a", 0.7829, 0.819, 0.0941], ["O", "1a", 0.7695, 0.8501, 0.7222], ["O", "1a", 0.8127, 0.5292, 0.7844], ["O", "1a", 0.8247, 0.0418, 0.919], ["O", "1a", 0.8202, 0.0214, 0.4028], ["O", "1a", 0.8837, 0.0989, 0.5922], ["O", "1a", 0.9582, 0.7959, 0.2854], ["O", "1a", 0.9575, 0.7942, 0.9038], ["O", "1a", 0.9662, 0.4203, 0.6475], ["O", "1a", 0.972, 0.5912, 0.0987]], "relaxed_in": "r²SCAN", "starting_structure": "a calculated one from the Materials Project"}, "ground_state": {"method": "r²SCAN", "program": "dft", "energy_above_hull_meV_per_atom": 3, "band_gap_eV": 2.77, "band_gap_with_spin_orbit_eV": 2.51, "magnetic_order": "none"}, "notes_on_the_results": {"notes": ["With 2% less and more volume (steps of 0.02 in ln V), and the shape and atoms relaxed, the pressure changes by +1.07 and −0.86 GPa, which is a bulk modulus of 48.2 GPa. Each 1% of volume changes a by 0.34%, b by 0.42% and c by 0.26%, and the angles too.", "The r²SCAN gap changes by −40 meV when squeezed and by +40 meV when stretched, so dE/d ln V is 2.00 eV and dE/dP is −41.4 meV per GPa.", "The least direct gap is given no slope, since the cell folds the bands of a smaller one.", "The remaining notes are on the crystal's structure and ground state.", "The ground state's band edges weren't searched for again with spin–orbit coupling, so its gap with that may be too wide.", "Without spin–orbit coupling, a wide gap in r²SCAN of an oxide of Bi is typically within about 10% of the measured edge of absorption."]}, "run_times": {"this_property": ["r²SCAN relaxation in a fixed cell, 9 runs (65 atoms, 48 k-points): from 5.1 min (6 steps) to 15 min (9 steps) on 16 vCPUs, summing to 82 min.", "r²SCAN single point with band energies, 3 runs (65 atoms, 12 k-points, bands at 41 k-points): 2.0 to 3.1 min each on 16 vCPUs (Intel Xeon), summing to 7.6 min.", "Together these used 24 vCPU-hours."]}}